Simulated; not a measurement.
{"formula": "USe2Br", "space_group": "Cmcm", "property": "band gap", "method": {"name": "HSE06, without phonons or spin–orbit coupling", "program": "dft", "known_error": "In our tests HSE06 left no gap in two magnets that are measured to have one of about 1 eV or more."}, "notes": ["The calculation keeps the crystal's symmetry, so it could miss a gap that needs orbitals or charges to order, or atoms to pair.", "The remaining notes are on the crystal's structure and ground state.", "A partly filled 5f shell has several states in r²SCAN, and a calculation can end in one that is up to 0.1 eV per atom above the lowest, with another gap and another ranking of the magnetic orders.", "The ground state's moments on uranium are the spins alone, without the orbital moments that spin–orbit coupling brings. The real moments on uranium, and their order, may be quite different, or they may vanish.", "r²SCAN puts the filled 5f levels of uranium too high and the empty ones too low, which can close a gap.", "r²SCAN+rVV10 can give a metal moments that are too large, or that the real one lacks, and can choose the wrong order."], "caution": "The crystal's structure or ground state is in some doubt; see the notes after the results.", "structure": {"cell": {"a": 3.878, "b": 12.795, "c": 8.596}, "sites": [["U", "4c", 0, 0.2449, 0.25], ["Se", "8f", 0, 0.1502, 0.5682], ["Br", "4c", 0, 0.5797, 0.25]], "relaxed_in": "r²SCAN+rVV10", "starting_structure": "a calculated one from the Alexandria database"}, "values": {"band_gap_eV": 0.0}, "ground_state": {"method": "r²SCAN+rVV10", "program": "dft", "energy_above_hull_meV_per_atom": 113, "band_gap_eV": 0.0, "band_gap_with_spin_orbit_eV": 0.0, "magnetic_order": "antiferromagnetic", "kind_of_order_is_decided_in_this_method": false}, "notes_on_the_results": {"notes": ["The remaining notes are on the crystal's structure and ground state.", "The magnetic order is undecided, since the lowest states are too close to rank with confidence."]}, "run_times": {"this_property": ["HSE06 single point with band energies, 2 runs (16 atoms, 48 k-points, bands at 2 k-points, spin-polarised): 7.3 to 11 min each on 32 vCPUs (Intel Xeon).", "PBEsol+U single point, 3 runs (16 atoms, 6 k-points, spin-polarised): 25 to 60 s each on 4 vCPUs (Intel Xeon), summing to 1.9 min.", "PBEsol+U search for the lowest filling of the orbitals (16 atoms, 6 k-points, spin-polarised, light settings): 4.5 min on 4 vCPUs (Intel Xeon).", "HSE06 single point with band energies, with its SCF unconverged, 4 runs (16 atoms, 48 k-points, bands at 2 k-points, spin-polarised): 5.1 to 6.4 min each on 32 vCPUs (Intel Xeon), summing to 22 min.", "Together these used 22 vCPU-hours."]}}